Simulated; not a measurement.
{"material": "amorphous SiO₂/largely crystalline HfO₂ with an oxide layer of 50% Lu and 50% Sr", "family": "dipole layers between amorphous silica and largely crystalline hafnia", "design": {"dopant": "Sr", "codopant": "Lu", "share": 50}, "added_cations_1e14_per_cm2": {"Lu": 3.63, "Sr": 3.63}, "method": "Learned potentials made this structure. NEP89 quenched the two films, and PET-MAD relaxed them, and then, with every mass set to 25 u, melted the middle of the stack at 5000 K, held it at 3200 K for 4.5 ps, cooled it to 1400 K in 9 ps and then to 100 K, and relaxed it. r²SCAN at 500 eV (PAW, Γ point, dipole correction) then relaxed it for up to 12 steps, towards 0.12 eV/Å. Atoms tagged 0 stayed where the potentials put them, and those tagged 2 moved as one body. The undoped stacks' and crystalline oxides' values were calculated beforehand in the DFT code, with the same PAW files. A threshold shift is the vacuum step of a blank, which is the same stack with a layer of HfO₂, less this stack's.", "check_against_measurements": "This method missed its check: for six elements, differences between mean shifts were 0.32 V off, where 0.25 was allowed and predicting no change gives 0.44. That supports a large change's direction, and not its size. The other quantities are unchecked. No measured shift was compared for Lu. Measured with Sr alone, in other stacks: the most negative of five caps of unknown dose (Kirsch et al., Applied Physics Letters, 2008), whose shifts were 0.25 to 0.6 V in size (Sivasubramani et al., VLSI Symposium 2007).", "limits": "There is no silicon channel, gate metal or fixed charge, and the layer was put at the interface by hand. The potentials have no explicit long-range electrostatics. PET-MAD's energies favour large dipoles more than r²SCAN's do, so it probably exaggerates differences between layers. The slab's free faces can set its gap. The melt's height is fixed by an assumed volume for each oxide, which the added thickness mostly repeats.", "note": "This is one small glass. Its step scatters from glass to glass by 0.6 to 1.2 V, depending on the layer, so only the mean of many is a prediction. A state's shares are as the DFT code divides it among the atoms, and another division would give other shares.", "zero_of_the_shifts": "The blank only adds HfO₂ to HfO₂, which should shift nothing, yet its vacuum step lies 0.26 ± 0.05 V from that of the stack with no layer, for an unknown cause. So the zero of these shifts is unsure by about that much, and those from the blank were mostly more negative than the measured ones.", "threshold_shift_of_all_cells_V": {"mean": -0.801, "standard_error": 0.08, "cells": 128, "mean_from_the_stack_with_no_layer": -0.537}, "r2SCAN": {"vacuum_step_hafnia_less_silica_eV": -0.478, "slab_gap_eV": 3.839, "highest_filled_state_shares": {"O": 0.95, "Si": 0.0, "Hf": 0.04, "Lu": 0.0, "Sr": 0.0}, "lowest_empty_state_shares": {"O": 0.57, "Si": 0.01, "Hf": 0.32, "Lu": 0.06, "Sr": 0.04}, "threshold_shift_V": -0.296, "largest_force_left_eV_per_angstrom": 0.534, "dopants": {"Lu": {"effective_coordination_number": 5.42, "oxygen_bond_angstrom": 2.218, "share_of_its_oxygens_on_Si": 0.62, "share_of_its_oxygens_on_Hf": 0.57}, "Sr": {"effective_coordination_number": 5.25, "oxygen_bond_angstrom": 2.556, "share_of_its_oxygens_on_Si": 0.57, "share_of_its_oxygens_on_Hf": 0.52}}, "Si_O_Si_bridges": 41, "oxygens_on_one_Si": 14, "O_O_bonds": 0}, "structure_from_the_learned_potentials": {"cell_angstrom": [10.5, 10.5, 29.0], "elements": "O O O O O O Si O O O O Si O Si O O O O O O Si Si O O O Si O O Si Si O O Si O O O Si Si O O O Si O Si O Si O O O O O Si Si Si O O Si Si O Si O Si O Si O O O Si O O O Si O O O Hf O O O Hf Hf Hf O O O Hf Hf O O O O O O O O O O O Hf O O Hf O Hf O Hf O O Hf Hf O O Hf O O Hf Hf Hf O O O O O Hf Hf Hf O O O O O O Hf O O O Hf Hf O O Hf Hf O O Lu Lu O Lu Sr Lu O O O O O Sr O O Sr O Sr O", "tags": "100011010110110101000100011010111101001101001011100110001101101100100010121122221211212212122221111112212112212121122112222121111212211211122212111111111111111111", "positions_angstrom": [[10.451, 5.336, 12.855], [0.661, 9.747, 8.178], [6.392, 0.08, 5.913], [7.056, 6.276, 7.803], [9.362, 1.501, 11.864], [6.671, 4.379, 9.76], [3.548, 4.322, 8.425], [0.844, 0.441, 12.94], [1.014, 5.761, 5.555], [1.5, 9.467, 10.688], [9.31, 8.972, 13.216], [2.032, 4.522, 5.854], [2.448, 7.192, 10.471], [6.33, 9.849, 9.865], [0.21, 8.219, 6.06], [8.671, 2.084, 9.44], [8.786, 9.761, 6.903], [3.822, 5.306, 9.646], [6.623, 9.384, 8.327], [3.448, 2.837, 9.072], [7.683, 5.137, 8.734], [5.374, 8.121, 12.078], [4.848, 4.446, 7.456], [6.923, 8.059, 5.978], [3.56, 4.6, 5.202], [10.288, 6.153, 9.554], [5.026, 3.777, 11.929], [0.083, 6.417, 7.967], [1.515, 10.409, 9.411], [8.781, 2.547, 7.927], [5.951, 8.436, 10.605], [2.515, 5.099, 12.054], [1.298, 8.004, 11.266], [4.595, 6.652, 11.903], [0.452, 0.403, 5.8], [1.062, 2.975, 12.095], [10.4, 6.648, 6.356], [6.131, 1.59, 6.481], [0.613, 4.909, 10.243], [0.732, 9.515, 15.095], [1.228, 3.154, 5.405], [0.944, 4.585, 11.839], [7.602, 1.926, 7.04], [0.953, 1.858, 6.366], [10.399, 7.386, 10.649], [5.069, 4.354, 5.849], [8.712, 5.874, 9.76], [5.308, 0.483, 10.208], [7.043, 2.399, 11.489], [2.431, 1.623, 6.976], [10.278, 2.245, 7.42], [0.459, 1.515, 11.728], [8.148, 1.436, 10.805], [3.51, 1.493, 8.168], [5.62, 2.829, 5.529], [5.017, 1.381, 7.634], [10.237, 10.108, 13.92], [6.519, 3.991, 11.369], [8.871, 6.285, 5.87], [3.39, 6.016, 11.0], [0.906, 1.236, 10.178], [7.275, 6.494, 6.211], [7.322, 5.047, 12.293], [3.935, 7.305, 16.091], [2.263, 4.556, 7.466], [8.531, 4.134, 7.796], [7.751, 10.386, 10.59], [10.399, 9.663, 6.733], [6.222, 5.468, 5.456], [3.064, 0.186, 8.977], [1.411, 7.982, 12.838], [7.186, 9.444, 6.792], [7.207, 4.836, 16.726], [4.112, 10.138, 23.785], [4.084, 1.227, 20.176], [9.382, 1.801, 19.601], [9.349, 2.492, 21.784], [7.608, 7.698, 23.74], [7.614, 10.141, 23.788], [5.86, 3.739, 23.368], [7.691, 4.927, 18.727], [7.611, 1.081, 22.263], [9.25, 0.735, 17.879], [0.678, 6.52, 20.054], [4.11, 2.445, 23.735], [0.298, 9.45, 17.206], [4.115, 6.325, 22.262], [9.362, 10.461, 21.974], [3.925, 8.934, 16.055], [4.109, 4.888, 23.793], [3.934, 1.475, 17.682], [2.355, 2.485, 21.783], [0.615, 4.885, 23.798], [9.356, 7.739, 21.782], [5.864, 10.462, 21.971], [8.932, 6.38, 17.947], [1.236, 7.716, 17.332], [6.236, 6.66, 18.192], [7.599, 9.979, 17.903], [8.918, 8.728, 16.876], [2.825, 9.247, 19.186], [5.864, 8.99, 23.36], [5.857, 2.489, 21.78], [5.838, 7.938, 19.673], [7.61, 4.89, 23.797], [2.453, 0.612, 19.19], [7.499, 1.15, 19.968], [0.605, 2.443, 23.738], [9.358, 3.74, 23.372], [5.675, 1.729, 19.128], [5.863, 5.21, 21.978], [9.08, 3.486, 18.691], [7.611, 6.328, 22.268], [5.612, 9.708, 18.684], [9.129, 0.547, 14.676], [2.365, 8.987, 23.361], [0.615, 6.322, 22.265], [5.02, 0.188, 16.16], [7.78, 8.776, 19.511], [2.371, 7.734, 21.776], [7.604, 2.447, 23.741], [4.118, 7.696, 23.733], [9.363, 5.213, 21.986], [7.554, 6.974, 16.437], [4.111, 1.076, 22.26], [2.318, 7.379, 19.166], [0.729, 1.252, 20.086], [0.034, 9.13, 19.187], [6.535, 1.195, 17.282], [0.62, 7.693, 23.732], [7.682, 6.301, 20.22], [2.363, 5.207, 21.975], [9.362, 8.992, 23.366], [5.931, 3.703, 18.869], [5.384, 6.575, 15.73], [0.613, 10.134, 23.791], [9.449, 7.563, 19.638], [2.503, 2.239, 16.17], [4.115, 6.812, 20.042], [2.36, 10.459, 21.972], [0.61, 1.075, 22.265], [2.361, 3.739, 23.368], [0.877, 3.28, 15.817], [5.864, 7.738, 21.776], [7.45, 9.635, 14.245], [5.001, 4.923, 17.291], [6.633, 9.108, 16.202], [2.691, 9.108, 14.112], [4.747, 1.328, 12.254], [8.63, 6.666, 12.704], [1.49, 0.724, 17.386], [2.947, 6.956, 14.849], [8.63, 6.625, 14.846], [5.943, 0.583, 14.466], [4.34, 9.19, 12.716], [9.056, 2.557, 16.108], [3.502, 6.556, 17.488], [3.312, 0.84, 14.989], [0.659, 6.009, 15.312], [3.836, 3.752, 15.956], [4.561, 5.084, 13.835], [6.676, 7.941, 13.054]]}, "structure_after_r2SCAN": {"cell_angstrom": [10.5, 10.5, 29.0], "elements": "O O O O O O Si O O O O Si O Si O O O O O O Si Si O O O Si O O Si Si O O Si O O O Si Si O O O Si O Si O Si O O O O O Si Si Si O O Si Si O Si O Si O Si O O O Si O O O Si O O O Hf O O O Hf Hf Hf O O O Hf Hf O O O O O O O O O O O Hf O O Hf O Hf O Hf O O Hf Hf O O Hf O O Hf Hf Hf O O O O O Hf Hf Hf O O O O O O Hf O O O Hf Hf O O Hf Hf O O Lu Lu O Lu Sr Lu O O O O O Sr O O Sr O Sr O", "tags": "100011010110110101000100011010111101001101001011100110001101101100100010121122221211212212122221111112212112212121122112222121111212211211122212111111111111111111", "positions_angstrom": [[10.481, 5.262, 12.715], [0.661, 9.747, 8.178], [6.392, 0.08, 5.913], [7.056, 6.276, 7.803], [9.428, 1.422, 11.827], [6.684, 4.342, 9.726], [3.548, 4.322, 8.425], [0.988, 0.378, 12.845], [1.014, 5.761, 5.555], [1.488, 9.429, 10.645], [9.492, 8.893, 12.915], [2.032, 4.522, 5.854], [2.5, 7.171, 10.407], [6.318, 9.842, 9.853], [0.21, 8.219, 6.06], [8.677, 2.021, 9.42], [8.786, 9.761, 6.903], [3.878, 5.309, 9.614], [6.623, 9.384, 8.327], [3.448, 2.837, 9.072], [7.683, 5.137, 8.734], [5.458, 8.039, 11.958], [4.848, 4.446, 7.456], [6.923, 8.059, 5.978], [3.56, 4.6, 5.202], [10.32, 6.092, 9.533], [5.043, 3.705, 11.841], [0.083, 6.417, 7.967], [1.525, 10.393, 9.392], [8.781, 2.547, 7.927], [5.921, 8.381, 10.461], [2.549, 5.056, 11.986], [1.357, 7.964, 11.225], [4.65, 6.597, 11.849], [0.452, 0.403, 5.8], [1.112, 2.922, 12.049], [10.4, 6.648, 6.356], [6.131, 1.59, 6.481], [0.656, 4.828, 10.148], [0.86, 9.308, 14.924], [1.228, 3.154, 5.405], [1.006, 4.514, 11.745], [7.602, 1.926, 7.04], [0.953, 1.858, 6.366], [10.457, 7.307, 10.636], [5.069, 4.354, 5.849], [8.733, 5.85, 9.772], [5.325, 0.496, 10.197], [7.118, 2.371, 11.487], [2.431, 1.623, 6.976], [10.278, 2.245, 7.42], [0.525, 1.464, 11.683], [8.185, 1.382, 10.799], [3.51, 1.493, 8.168], [5.62, 2.829, 5.529], [5.017, 1.381, 7.634], [10.404, 9.943, 13.738], [6.541, 3.926, 11.32], [8.871, 6.285, 5.87], [3.426, 5.992, 10.97], [0.931, 1.228, 10.124], [7.275, 6.494, 6.211], [7.322, 4.979, 12.263], [4.223, 7.311, 15.852], [2.263, 4.556, 7.466], [8.531, 4.134, 7.796], [7.737, 10.334, 10.635], [10.399, 9.663, 6.733], [6.222, 5.468, 5.456], [3.064, 0.186, 8.977], [1.558, 7.927, 12.784], [7.186, 9.444, 6.792], [7.302, 4.776, 16.388], [4.485, 9.846, 23.332], [4.496, 1.002, 19.793], [9.807, 1.654, 19.233], [9.721, 2.199, 21.331], [7.981, 7.406, 23.287], [7.987, 9.848, 23.335], [6.232, 3.447, 22.915], [8.072, 4.704, 18.3], [7.984, 0.788, 21.81], [9.715, 0.47, 17.584], [0.91, 6.236, 19.621], [4.482, 2.153, 23.282], [0.614, 9.36, 17.024], [4.487, 6.033, 21.809], [9.734, 10.169, 21.521], [4.253, 8.938, 15.836], [4.482, 4.596, 23.34], [4.308, 1.368, 17.411], [2.727, 2.193, 21.33], [0.987, 4.592, 23.344], [9.729, 7.447, 21.329], [6.236, 10.17, 21.518], [9.304, 6.042, 17.426], [1.516, 7.588, 17.043], [6.572, 6.67, 17.993], [7.936, 9.872, 17.748], [9.268, 8.41, 17.128], [3.622, 8.946, 18.994], [6.237, 8.698, 22.907], [6.23, 2.196, 21.327], [5.834, 7.964, 19.29], [7.982, 4.597, 23.344], [2.89, 0.27, 18.92], [7.918, 0.922, 19.556], [0.977, 2.15, 23.285], [9.731, 3.447, 22.919], [6.079, 1.676, 18.859], [6.236, 4.917, 21.525], [9.401, 3.239, 18.222], [7.984, 6.036, 21.815], [5.922, 9.745, 18.177], [9.302, 0.34, 14.525], [2.738, 8.695, 22.907], [0.988, 6.03, 21.812], [5.402, 0.142, 16.035], [7.936, 8.578, 19.326], [2.743, 7.442, 21.323], [7.977, 2.154, 23.287], [4.491, 7.403, 23.28], [9.735, 4.92, 21.532], [7.783, 6.886, 16.173], [4.484, 0.784, 21.807], [2.542, 7.244, 18.918], [1.129, 1.04, 19.666], [0.75, 8.853, 19.038], [6.989, 1.188, 17.018], [0.992, 7.401, 23.279], [8.317, 5.941, 19.79], [2.736, 4.915, 21.522], [9.735, 8.699, 22.912], [6.254, 3.633, 18.62], [5.665, 6.593, 15.528], [0.985, 9.842, 23.338], [9.726, 7.383, 19.097], [2.814, 2.125, 15.962], [4.419, 6.44, 19.666], [2.732, 10.167, 21.518], [0.983, 0.782, 21.812], [2.733, 3.446, 22.915], [1.11, 2.952, 15.631], [6.237, 7.445, 21.323], [7.606, 9.575, 13.922], [5.213, 4.944, 17.216], [7.116, 9.042, 15.934], [2.909, 9.145, 14.0], [4.78, 1.29, 12.304], [8.711, 6.619, 12.469], [1.982, 0.408, 17.114], [3.24, 6.974, 14.618], [8.865, 6.705, 14.579], [6.218, 0.584, 14.29], [4.514, 9.165, 12.612], [9.254, 2.411, 15.748], [3.785, 6.597, 17.242], [3.562, 0.802, 14.685], [0.856, 6.206, 15.041], [4.075, 3.737, 15.842], [4.869, 5.025, 13.776], [6.808, 7.84, 12.837]]}, "run_times": ["melt and quench of 2 cells with the learned potential PET-MAD, 64 runs (162 atoms): 1,963 to 6,374 s each on 4 vCPUs (AMD EPYC, Intel Xeon).", "r²SCAN relaxation, 128 runs (162 atoms): 132 to 959 s each on 16 vCPUs (AMD EPYC, Intel Xeon).", "HSE06 single point, 4 runs (162 atoms): 443 to 1,154 s each on 16 vCPUs (AMD EPYC, Intel Xeon)."]}